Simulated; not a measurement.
{"step": "SiH(CH3)3* → SiH(CH3)2* + CH3*", "face": "Mo(110)", "about": "Part of a network of reactions for the thermal atomic layer deposition of Mo on itself. The slab was cut from the crystal at rev-vdW-DF2's lattice (a = 3.149 Å), and is 6.7 Å thick, with its lowest 50% of atoms held. In rev-vdW-DF2's tests of this slab with Cl, CO and an adatom, a finer k-mesh than the energies' moved an energy of adsorption by up to 0.03 eV (1.5%), a wider cell (where the site was the same) by 0.02 eV (0.8%), and more held layers by 0.02 eV (0.9%), where the percentages are of those energies' mean size. ", "method": "Plane-wave PAW DFT in our DFT code. rev-vdW-DF2 made the structures and vibrations, from starts that learned potentials proposed, and r²SCAN+rVV10, optB88-vdW and RPBE are single points on those structures. optB88-vdW is close kin to rev-vdW-DF2, so their agreement shows little, and RPBE has no dispersion, so it binds large fragments too weakly. A star marks what is adsorbed. Each fragment is alone in its cell on a clean face, where a film that grows is crowded and rough. Energies are electronic, with no zero-point energy unless they say so. The slab is Mo64, with its lowest 32 atoms held, in a cell of 1.12 nm² by 25 Å, with a dipole correction. Its k-mesh is 2×2 shifted for structures and 3×3 for energies, which are extrapolated from a Gaussian smearing of 0.2 eV. Each energy had a search for lower electronic states. rev-vdW-DF2's also tested for a magnet, and the other methods have spin only where it found one. Wavenumbers are with the slab held still, so by the reduced mass the stretch of a bond to one of its atoms is too low, by up to about half where that atom is much the lighter. Reactants and products are each at their lowest found, and apart, from runs that aren't among those timed here. For a metal complex that any cycle doses, a whole silane, H2, O2, O3 and N2O, that is only among the forms in which it lands from the gas. Free molecules and solids were relaxed in rev-vdW-DF2 too, in cells and meshes of their own, and each method has one cutoff for them and the slab. Atoms count as bonded within 1.22 times the sum of their covalent radii plus 0.1 Å, and hollows of different stacking aren't told apart.", "search": "The learned potential PET-MAD began 18 scans and 40 guesses with the bonds half made, and refined the lowest, which it also tried at 24 other places. Another learned potential climbed from 32 copies of the lowest tops. DFT tried 3 of the lowest paths, and a lower one may exist. Moves between sites and conformers are taken to be faster than the step. One calculator jumped between all these structures, which is the likely cause of any warning on its trajectory's energy.", "known_errors": ["Against 15 barriers of small molecules on Ru, Rh, Ir and NiAl, derived from measurements (three are those of functionals that match molecular beams, one of them RPBE), the mean absolute error was 0.41 eV (46% of the mean size) in rev-vdW-DF2, 0.50 (55%) in r²SCAN+rVV10, 0.35 (39%) in optB88-vdW and 0.16 (18%) in RPBE. On average rev-vdW-DF2 put the 7 from the gas 0.56 eV (77%) too low, the 5 splittings on the surface 0.29 eV (31%) too low and the 3 recombinations 0.28 eV (22%) too high. In rev-vdW-DF2, 29 differences between them of over 0.2 eV (0.87 on average) were 58% off, and 86% had the right sign. So rev-vdW-DF2 missed our pass mark (0.2 eV and 25%, with differences under 50% off and 85% right in sign). RPBE met it. Trends between faces are barely tested. No measured case had a halogen, a precursor or a large ligand, or was on Mo or a silicide.", "A random 162 steps were searched again on PET-MAD alone, about three times as hard and from another seed. In rev-vdW-DF2 its top was over 0.1 eV lower (about 14% of a typical barrier) in 24, and that much higher in 11. Only 10 of the lower ones were converged saddles that lead to the products, and those were at most 0.5 eV lower.", "As a test of the program alone, VASP made r²SCAN+rVV10 single points on the same structures for 1099 steps of smaller fragments without spin. Its barriers differed from our DFT code's by a mean 0.004 eV (0.6% of their mean size), and by at most 0.03."], "outcome": "The top is a saddle that was converged on DFT's forces, with a negative curvature along its mode. DFT relaxations from its two sides gave the structures before and after it. Those could stop at 0.05 eV/Å, so either may be a shelf and no true minimum.", "top_above_the_reactants_eV": {"rev-vdW-DF2": 0.67, "r²SCAN+rVV10": 0.61, "optB88-vdW": 0.88, "RPBE": 1.19, "range": "0.58 eV, 69% of their mean size (0.27 eV without RPBE)"}, "top_above_the_free_molecule_eV": {"rev-vdW-DF2": 0.25, "r²SCAN+rVV10": 0.07, "optB88-vdW": 0.39, "RPBE": 1.62, "range": "1.55 eV, 266% of their mean size (0.32 eV without RPBE)", "signs": "agree"}, "reaction_energy_eV": {"rev-vdW-DF2": -1.74, "r²SCAN+rVV10": -1.91, "optB88-vdW": -1.51, "RPBE": -1.32, "range": "0.59 eV, 36% of their mean size (0.40 eV without RPBE)", "signs": "agree"}, "rates": {"about": "By transition-state theory, at kT/h over the highest in free energy of the top and the two sides, with no tunnelling, diffusion or count of equivalent paths. Where two fragments meet, a constant is per site, and is to be multiplied by both coverages. The adsorbate's atoms vibrate harmonically on a rigid slab, with imaginary modes and those under 50 cm⁻¹ raised to that, which understates the entropy of what is loosely bound.", "°C": [200, 300, 400], "forward": {"rev-vdW-DF2_zero_point_change_to_the_top_eV": -0.09, "rev-vdW-DF2_prefactor_over_the_top_at_300_°C_per_s": "6.5e+10", "log10_rate_constant_per_s": {"rev-vdW-DF2": [4.6, 5.7, 6.5], "r²SCAN+rVV10": [5.2, 6.2, 6.9], "optB88-vdW": [2.4, 3.9, 4.9], "RPBE": [-0.9, 1.2, 2.6], "range": [6.1, 5.0, 4.3], "range_without_RPBE": [2.8, 2.3, 2.0]}}, "backward": {"rev-vdW-DF2_zero_point_change_to_the_top_eV": -0.01, "rev-vdW-DF2_prefactor_over_the_top_at_300_°C_per_s": "5.4e+12", "log10_rate_constant_per_s": {"rev-vdW-DF2": [-12.8, -8.3, -5.2], "r²SCAN+rVV10": [-14.1, -9.4, -6.1], "optB88-vdW": [-12.6, -8.2, -5.0], "RPBE": [-13.8, -9.2, -5.9], "range": [1.5, 1.2, 1.1], "range_without_RPBE": [1.5, 1.2, 1.1]}}, "from_the_gas": {"about": "Of an ideal gas that is trapped at every collision, and then either leaves or takes this step, on 15 sites a nm².", "collisions_per_site_and_s_at_10_Pa": [9400.0, 8500.0, 7900.0], "log10_chance_per_collision": {"rev-vdW-DF2": [-6.8, -6.4, -6.1], "r²SCAN+rVV10": [-4.9, -4.8, -4.8], "optB88-vdW": [-8.3, -7.7, -7.2], "RPBE": [-21.4, -18.5, -16.4], "range": [16.5, 13.7, 11.6], "range_without_RPBE": [3.4, 2.9, 2.4]}}}, "in_rev-vdW-DF2": {"apart": {"SiH(CH3)3*": "no bond to the slab", "CH3*": "C to 3 Mo", "SiH(CH3)2*": "Si to 3 Mo; H to 1 Mo (×2); C to 1 Mo"}, "along_the_path": {"before": {"eV_against_the_top_on_the_structures_mesh": -0.59, "parting_Si5–C11_Å": 1.88, "bonded": "no bond to the slab"}, "top": {"eV_against_the_top_on_the_structures_mesh": 0.0, "parting_Si5–C11_Å": 2.09, "bonded": "C to 1 Mo (×3); H to 1 Mo (×2); Si to 3 Mo"}, "after": {"eV_against_the_top_on_the_structures_mesh": -1.61, "parting_Si5–C11_Å": 3.44, "bonded": "C to 1 Mo (×2); H to 1 Mo (×4); Si to 3 Mo; C to 3 Mo"}}, "at_the_top": {"bonds_to_the_slab_Å": {"C1–Mo(s)": [2.47], "H3–Mo(s)": [2.09], "Si5–Mo(s)": [2.66, 2.8, 2.95], "C7–Mo(s)": [2.61], "H9–Mo(s)": [2.08], "C11–Mo(s)": [2.41]}, "own_bonds_Å": {"C1–H3": 1.14, "C1–Si5": 2.0, "Si5–H6": 1.52, "Si5–C7": 1.93, "Si5–C11": 2.09, "C11–H14": 1.15}, "bader_charge_e": -0.53, "bader_charges_e": {"C1": -0.69, "Si5": 2.08, "C7": -0.73, "C11": -0.61}, "work_function_eV": {"clean": 4.84, "with_it": 4.24}, "d_band_centre_of_the_bonded_atoms_when_clean_eV": -0.21, "largest_move_of_a_slab_atom_Å": 0.15, "wavenumbers_cm-1": "224i 80 93 97 126 190 213 241 259 269 275 357 390 460 594 600 658 686 705 718 758 899 974 1151 1231 1258 1272 1281 1307 1367 1387 1432 1928 2374 2450 2500 2946 2951 2959 3009 3029 3030", "structure_Å": "C1 0.00 0.00 2.56; H2 -0.87 -0.30 3.16; H3 0.12 -0.84 1.80; H4 0.92 -0.08 3.16; Si5 -0.13 1.98 2.39; H6 -0.48 1.96 3.87; C7 1.60 2.79 2.71; H8 2.15 2.05 3.32; H9 2.39 3.13 1.97; H10 1.41 3.69 3.31; C11 -1.66 3.41 2.41; H12 -1.12 4.18 2.98; H13 -2.40 2.91 3.04; H14 -2.31 3.98 1.65; Mo(s) -0.36 0.34 0.14; Mo(s) 1.49 2.91 0.11; Mo(s) -1.20 2.83 0.11"}}, "notes": ["SiH(CH3)3* is taken as it lands from the gas, with no full bond from its Si to the slab. A form with one may be much lower, and may be the one in which it lands on another face.", "In RPBE the reactant lies above the free molecule at this structure, so that method's rates here mean little."], "doubts": ["Some of these results are doubtful; see the notes after them."], "notes_on_the_results": {"doubts": ["On PET-MAD the molecule broke as it landed in 35 of 112 tries, so it probably also has a faster way to split than this one."]}, "run_times": ["a search for a fragment's poses with the learned potential PET-MAD (78 atoms): 502 s on 16 vCPUs (Intel Xeon).", "a search for a step's saddles with the learned potential PET-MAD (78 atoms): 1,346 s on 16 vCPUs (AMD EPYC).", "rev-vdW-DF2 search for a saddle and its ends in our DFT code, with the learned potential PET-MAD choosing the steps, 2 runs (78 atoms): 951 to 1,545 s each on 16 vCPUs (AMD EPYC, Intel Xeon).", "rev-vdW-DF2 relaxation of a slab in our DFT code (64 atoms): 29 s on 16 vCPUs (AMD EPYC).", "rev-vdW-DF2 single point on a slab in our DFT code, with a search for lower electronic states, 3 runs (64 to 78 atoms): 20 to 427 s each on 16 vCPUs (AMD EPYC, Intel Xeon).", "r²SCAN+rVV10 single point on a slab in our DFT code, with a search for lower electronic states, 2 runs (64 to 78 atoms): 166 to 376 s each on 16 vCPUs (AMD EPYC, Intel Xeon).", "optB88-vdW single point on a slab in our DFT code, with a search for lower electronic states, 2 runs (64 to 78 atoms): 41 to 162 s each on 16 vCPUs (AMD EPYC, Intel Xeon).", "RPBE single point on a slab in our DFT code, with a search for lower electronic states, 2 runs (64 to 78 atoms): 41 to 45 s each on 16 vCPUs (AMD EPYC).", "searches for saddles and their ends with a learned potential, and not DFT (78 atoms): 23 s on one shared H100.", "rev-vdW-DF2 force constants of an adsorbate by finite differences in our DFT code, 3 runs (78 atoms): 451 to 1,126 s each on 16 vCPUs (AMD EPYC, Intel Xeon)."]}